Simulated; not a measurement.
{"formula": "SrSnS2", "space_group": "P2_1/c", "property": "spin–orbit splittings at the band edges", "method": {"name": "r²SCAN with spin–orbit coupling", "program": "dft", "known_error": "In our tests on 11 semiconductors with no atom heavier than tellurium, r²SCAN's split-off energies were typically 5% under the measured ones (in Carrier and Wei, arXiv:cond-mat/0403409), while its gaps are usually too narrow, and its spin splittings have had only one test against measurement (Sakano et al., arXiv:1205.3005)."}, "notes": ["The bands, and so the gap, were made self-consistent with spin–orbit coupling, with no atom moved.", "The crystal has an inversion, which with time reversal keeps every level twofold, so no band's spins are split.", "Coordinates of k are in the reciprocal axes of the conventional cell.", "The remaining notes are on the crystal's structure and ground state.", "The gap in r²SCAN+rVV10 is typically 20 to 30% too narrow, by our tests."], "values": {"r²SCAN_gap_without_the_coupling_eV": 1.57, "r²SCAN_gap_with_the_coupling_eV": 1.54, "valence_top_at": "near k = (0.47, 0, −0.35)", "conduction_bottom_at": "zone-boundary point k = (0.5, 0, 0)", "valence_spin_splitting_meV": 0, "valence_spin_splitting_coefficient_α_eV_Å": 0, "conduction_spin_splitting_meV": 0, "conduction_spin_splitting_coefficient_α_eV_Å": 0}, "structure": {"cell": {"a": 5.94, "b": 11.751, "c": 5.986, "beta": 95.4}, "sites": [["Sr", "4e", 0.0451, 0.1226, 0.2617], ["Sn", "4e", 0.4688, 0.6265, 0.7041], ["S", "4e", 0.097, 0.1236, 0.7663], ["S", "4e", 0.4479, 0.6543, 0.1357]], "relaxed_in": "r²SCAN+rVV10", "starting_structure": "a calculated one from the Open Quantum Materials Database"}, "ground_state": {"method": "r²SCAN+rVV10", "program": "dft", "energy_above_hull_meV_per_atom": 0, "magnetic_order": "none"}, "notes_on_the_results": {"notes": ["Without the coupling, neither edge is a threefold level that lies clear of the other bands, so no split-off energy is given."]}, "run_times": {"this_property": ["r²SCAN single point (16 atoms, 24 k-points): 13 s on 4 vCPUs (AMD EPYC).", "r²SCAN single point (16 atoms, 100 k-points): 12 s on 16 vCPUs (AMD EPYC).", "r²SCAN single point with band energies, 2 runs (16 atoms, 24 k-points): 10 s (bands at 33 k-points) and 15 s (bands at 78 k-points) on 16 vCPUs (AMD EPYC).", "r²SCAN single point with band energies, 2 runs (16 atoms, 24 k-points, bands at 10 k-points): 15 to 16 s each on 4 vCPUs (AMD EPYC).", "r²SCAN+SOC single point with band energies (16 atoms, 24 k-points, with a search for the band edges over many further k-points): 22 s on 16 vCPUs (AMD EPYC).", "Together these used 19 vCPU-minutes."]}}